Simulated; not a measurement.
{"formula": "CaMn(SeO4)2", "space_group": "R-3", "property": "magnetic ordering temperature, exchange couplings and magnons", "method": {"name": "r²SCAN+U (U = 1.7 eV on Mn) fit to collinear orders' energies, with a classical Monte Carlo", "program": "The DFT code and UppASD 6.0.2", "known_error": "On oxides and fluorides with a U it was mostly too low, and came within a quarter of the measured ordering temperature for 7 of 9 in our first test but only 1 of 11 in a second, where it gave 0.1 to 2 times the measured one, and it was far too high for a ferromagnetic iodide."}, "notes": ["These values belong to the calculated collinear order, which may well not be the real one, and another order would have others.", "The couplings are from the energies of collinear orders, with the relaxed crystal held. 6 runs were made, in cells of up to 24 atoms. The k-meshes have 36 to 49 points.", "They are fitted to E = −Σ J e·e over pairs of unit vectors, so a positive J favours parallel spins. There are 3 couplings, out to 9.1 Å, which take in those of longer bonds. The fit has no separate term for one bond within that reach, at 8.60 Å, so its coupling is either missing or taken in by others. They have as many terms as there are energies, so nothing tests the fit.", "The Curie–Weiss temperature is much rougher than an ordering temperature, and can have the wrong sign where couplings compete.", "A coupling's neighbours are the number of such pairs that an atom of its first site has, on average.", "With the same couplings, quantum spins S would have mean-field and Curie–Weiss temperatures (S + 1)/S times as large as these classical ones.", "With a U the couplings and magnons may still be too strong. Classical spins order too low, which can hide that in the temperature.", "The remaining notes are on the crystal's structure and ground state.", "In our tests on oxides of divalent Mn or Ni, the gap in r²SCAN with a U was mostly too narrow, by up to 1.8 eV.", "r²SCAN+U can choose the wrong magnetic order, or give one to a crystal that really has none."], "caution": "The crystal's structure or ground state is in some doubt; see the notes after the results.", "values": {"curie_temperature_K": 1.8, "mean_field_temperature_K": 2.6, "curie_weiss_temperature_K": 2.6, "model_keeps_the_order": true, "magnon_bandwidth_meV": 0.4, "spin_wave_stiffness_meV_Å2": 1.0, "exchange_stiffness_pJ_per_m": 0.01, "mean_spins_with_what_they_induce_μB": {"Mn": 5.0}, "chief_couplings": [{"pair": "Mn–Mn", "distance_Å": 4.97, "neighbours": 6, "J_meV": 0.11}, {"pair": "Mn–Mn", "distance_Å": 7.64, "neighbours": 6, "J_meV": 0.01}, {"pair": "Mn–Mn", "distance_Å": 9.11, "neighbours": 6, "J_meV": 0.0}]}, "structure": {"cell": {"a": 4.966, "c": 21.238}, "sites": [["Ca", "3a", 0, 0, 0], ["Mn", "3b", 0, 0, 0.5], ["Se", "6c", 0, 0, 0.2509], ["O", "6c", 0, 0, 0.3283], ["O", "18f", -0.0181, 0.3084, 0.2284]], "relaxed_in": "r²SCAN+U (U = 1.7 eV on Mn)", "starting_structure": "a guess, made by putting other elements into a known structure and scaling its cell"}, "ground_state": {"method": "r²SCAN+U", "program": "dft", "energy_above_hull_meV_per_atom": 125, "magnetic_order": "ferromagnetic", "kind_of_order_is_decided_in_this_method": false}, "notes_on_the_results": {"notes": ["All of one atom's couplings add up to: Mn +0.68 meV.", "In the model this order is stable against every small turn, so no spiral, canting or other order lies lower.", "The magnons are from linear spin-wave theory without anisotropy. Their stiffness is the geometric mean of three principal values that run from 0.41 to 1.6 meV Å².", "The remaining notes are on the crystal's structure and ground state.", "The magnetic order is undecided, since the lowest states are too close to rank with confidence.", "The gap depends on the order: in r²SCAN+U and on the same k-points, another state, with opposed spins and no net moment, has a gap that is 0.13 eV wider."]}, "run_times": {"this_property": ["r²SCAN+U single point, 6 runs (24 atoms, spin-polarised): from 6 s (49 k-points) to 17 s (36 k-points) on 16 vCPUs (Intel Xeon), summing to 59 s.", "UppASD, classical Heisenberg Monte Carlo temperature scan with the model's ground state and spin waves (1 spin and 9 couplings per cell, supercells of some thousands of spins): 21 s on 16 vCPUs (AMD EPYC).", "Together these used 21 vCPU-minutes."]}}